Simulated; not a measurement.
{"formula": "C4H6N14Ni", "space_group": "P-1", "property": "orbital make-up of the electronic states", "method": {"name": "r²SCAN+rVV10, with Löwdin's projections of the states", "program": "our DFT code", "known_error": "In our tests on 61 crystals, our DFT code and VASP agreed within 0.05 eV on a centre and 1 point on a share nine times in ten, but another choice of orbitals often changes a share by 10 to 60% of itself, and typically moves a centre by 0.1 eV, or by 0.3 for an early metal's d and 0.7 for a metal's p."}, "notes": ["Our DFT code projects the states on free atoms' orbitals, made orthogonal by Löwdin's method, and our own script averages over energy, so counts and shares are approximate.", "A shell's centre is the mean energy of the middle 80% of its filled states, over all its element's atoms, and its marks are the means around their 10% and 90% points. Its count includes its share of the bonds, so a formally empty shell has one too.", "What a shell has below the lowest energy that is counted, as in the 2s bands of N, O and F, is left out, so its count can be short.", "Energies are from the valence-band top, and states are counted down to −12 eV. A shell may have gaps between its marks, so its centre is a mean and needn't be a level. Weight in a distant band can pull a mark far out, and the centre too.", "The shares of the highest filled and the lowest empty state are means over any states that are degenerate with them. Those within 0.3 eV can differ, since a flatter band nearby can outweigh that state.", "The rest of the states lies in shells that aren't named, such as most elements' outer s, or in no orbital, as between the atoms. Most metals' empty p shells aren't projected on, so their neighbours' counts and shares take in part of that weight.", "The remaining notes are on the crystal's structure and ground state.", "r²SCAN makes azides too stable beside N₂. So an azide can seem stable though the real one would release energy by giving off N₂.", "Without a U, the gap in r²SCAN+rVV10 of a compound with moments on an open d shell can be several times too narrow.", "r²SCAN+rVV10 can choose the wrong magnetic order, or give one to a crystal that really has none."], "caution": "The crystal's structure or ground state is in some doubt; see the notes after the results.", "values": {"filled_shells": {"Ni 3d": {"electrons_per_atom": 8.3, "centre_eV": -1.87, "lower_mark_eV": -4.9, "upper_mark_eV": -0.4}, "C 2p": {"electrons_per_atom": 2.5, "centre_eV": -6.53, "lower_mark_eV": -9.7, "upper_mark_eV": -3.0}, "N 2p": {"electrons_per_atom": 3.0, "centre_eV": -5.02, "lower_mark_eV": -8.6, "upper_mark_eV": -1.1}, "H 1s": {"electrons_per_atom": 0.6, "centre_eV": -7.02, "lower_mark_eV": -10.0, "upper_mark_eV": -4.2}}, "shares_within_0.3_eV_of_the_valence_band_top_percent": {"N 2p": 68, "Ni 3d": 27, "the rest": 5}, "shares_within_0.3_eV_of_the_conduction_band_bottom_percent": {"Ni 3d": 67, "N 2p": 26, "the rest": 6}, "shares_of_the_highest_filled_state_percent": {"N 2p": 71, "Ni 3d": 26, "the rest": 3}, "shares_of_the_lowest_empty_state_percent": {"Ni 3d": 67, "N 2p": 26, "the rest": 6}, "other_spins_edge_below_the_valence_band_top_eV": 0.33, "other_spins_edge_above_the_conduction_band_bottom_eV": 0.76, "top_and_bottom_have_opposite_spins": true}, "structure": {"cell": {"a": 6.519, "b": 8.875, "c": 9.25, "alpha": 75.61, "beta": 87.78, "gamma": 70.41}, "sites": [["Ni", "1a", 0, 0, 0], ["Ni", "1f", 0.5, 0, 0.5], ["C", "2i", 0.0176, 0.2259, 0.4282], ["C", "2i", 0.2228, 0.2474, 0.8751], ["C", "2i", 0.3238, 0.5264, 0.6579], ["C", "2i", 0.3872, 0.4763, 0.8237], ["N", "2i", 0.0521, 0.4681, 0.3547], ["N", "2i", 0.0916, 0.6136, 0.6248], ["N", "2i", 0.1272, 0.2644, 0.0964], ["N", "2i", 0.1115, 0.8906, 0.2217], ["N", "2i", 0.1273, 0.1835, 0.9905], ["N", "2i", 0.2181, 0.3747, 0.0486], ["N", "2i", 0.2257, 0.207, 0.44], ["N", "2i", 0.2415, 0.3595, 0.3933], ["N", "2i", 0.2636, 0.8904, 0.2854], ["N", "2i", 0.2782, 0.3663, 0.9094], ["N", "2i", 0.2959, 0.8659, 0.922], ["N", "2i", 0.3181, 0.881, 0.7931], ["N", "2i", 0.3363, 0.8895, 0.665], ["N", "2i", 0.419, 0.8803, 0.3527], ["H", "2i", 0.059, 0.8672, 0.55], ["H", "2i", 0.2525, 0.2107, 0.7716], ["H", "2i", 0.3428, 0.5828, 0.8715], ["H", "2i", 0.3681, 0.419, 0.611], ["H", "2i", 0.4106, 0.6088, 0.6026], ["H", "2i", 0.4364, 0.5861, 0.161]], "relaxed_in": "r²SCAN+rVV10", "starting_structure": "a measured one from the Crystallography Open Database"}, "ground_state": {"method": "r²SCAN+rVV10", "program": "our DFT code", "energy_above_hull_meV_per_atom": 362, "magnetic_order": "ferromagnetic", "kind_of_order_is_decided_in_this_method": false}, "notes_on_the_results": {"notes": ["The remaining notes are on the crystal's structure and ground state.", "The magnetic order is undecided, since the lowest states are too close to rank with confidence."]}, "run_times": {"this_property": ["Our DFT code, r²SCAN+rVV10 single point with density of states (50 atoms, 36 k-points, 441-point k-mesh for the density of states, spin-polarised): 15 min on 16 vCPUs (AMD EPYC)."]}}